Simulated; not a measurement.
{"formula": "TaFe2", "space_group": "P6_3/mmc", "property": "relaxed structure and ground state", "method": {"name": "vdW-DF3-opt2", "program": "VASP 6.6.1", "in_general": "The crystal is relaxed with density functional theory in VASP, a plane-wave PAW code, using vdW-DF3-opt2, a nonlocal van der Waals functional, with spin. DFT starts from a learned potential's guess (PET-MAD or PET-OMat) where that lies near the starting structure, and from the starting structure too where the guess goes far. A few collinear magnetic orders are tried wherever a moment survives, and the relaxation keeps the starting symmetry unless such an order lowers it. All this is at 0 K, for perfectly ordered crystals, without zero-point energy, spin–orbit coupling or a Hubbard U. VASP gives the energies, forces and stresses, and our own optimiser moves the atoms and the cell, with the stress corrected for the finite cutoff.", "caveats": ["This functional's exchange is a GGA's, which makes a magnetic insulator's gap far too narrow, or closes it. In our test rev-vdW-DF2 gave NiCl₂ 1.0 eV, where HSE06 gave 4.2."]}, "notes": ["This functional's exchange is a GGA's, which makes a magnetic insulator's gap far too narrow, or closes it. In our test rev-vdW-DF2 gave NiCl₂ 1.0 eV, where HSE06 gave 4.2."], "values": {"volume_Å3_per_atom": 12.52, "density_g_per_cm3": 12.94, "formation_energy_eV_per_atom": -0.246, "band_gap_eV": 0.0, "magnetic_order": "ferrimagnetic", "net_spin_moment_μB_per_formula_unit": 0.43, "largest_atomic_spin_moment_μB": 0.96}, "structure": {"cell": {"a": 4.721, "c": 7.783}, "sites": [["Ta", "4f", "1/3", "2/3", 0.0663], ["Fe", "2a", 0, 0, 0], ["Fe", "6h", 0.8291, 0.6582, 0.25]], "relaxed_in": "vdW-DF3-opt2", "starting_structure": "a calculated one from the Materials Project", "before_relaxation": {"space_group": "P6_3/mmc", "cell": {"a": 4.865, "c": 7.906}, "sites": [["Ta", "4f", "1/3", "2/3", 0.0577], ["Fe", "2a", 0, 0, 0], ["Fe", "6h", 0.8307, 0.6614, 0.25]]}}, "notes_on_the_results": {"notes": ["Relaxed TaFe₂: space group P6_3/mmc, 12 atoms in the primitive cell, 12.52 Å³ per atom, 12.94 g/cm³", "Neighbours: Ta has 12 Fe (6 at 2.76, 3 at 2.77 and 3 at 2.80 Å) and 4 Ta (1 at 2.86 and 3 at 2.91 Å). Fe1 has 6 Fe at 2.40 Å and 6 Ta at 2.77 Å [icosahedron]. Fe2 has 6 Fe (2 at 2.30, 2 at 2.40 and 2 at 2.42 Å) and 6 Ta (4 at 2.76 and 2 at 2.80 Å) [icosahedron].", "Formation energy: −0.246 eV per atom, from bcc Ta (space group Im-3m) and ferromagnetic bcc Fe (space group Im-3m).", "Magnetism: undecided, since the lowest states are too close to rank with confidence. One has opposed spins and no net moment, and the results here are for another, which is ferrimagnetic, with a net moment of 0.43 μB per formula unit (μ₀M = 0.135 T). Spins are parallel out to 2.30 Å, and opposed in all of the Fe1–Fe2 pairs at 2.40 Å and in none of the Fe2–Fe2 pairs at 2.42 Å. The moments within atomic spheres, whose radii are about 0.4 of each atom's shortest bond and so grow with it, are Ta −0.08, Fe1 −0.96, Fe2 0.69 μB.", "This is the lowest state found from 30 collinear starts. On the structure relaxed from parallel spins, rougher runs with fewer k-points give the states these energies in meV per Fe, by the share of pairs that are opposed: this order (none of Fe2–Fe2 at 2.30 Å, all of Fe1–Fe2 at 2.40 Å, none of Fe2–Fe2 at 2.42 Å and none at 4.13 Å), 0; none of Fe2–Fe2 at 2.30 Å, none at 2.42 Å and all at 4.13 Å (1.0 μB on only 3/4 of the Fe), +3.3; none of Fe2–Fe2 at 2.30 Å, 2/3 at 2.42 Å and 2/3 at 4.13 Å (0.8 μB on only 3/4 of the Fe), +6.1. Some spins of a parallel start turned over by themselves, so there is no relaxed parallel state to compare with. The list leaves out further states, from +6.6 up.", "Band gap (vdW-DF3-opt2): none, so it is a metal. The density of states at the Fermi level, averaged over about 0.1 eV, is 0.94 per eV per atom. Its spin polarisation is 7%, in favour of the majority spin."]}, "run_times": {"this_calculation": ["VASP, vdW-DF3-opt2 single point, 34 runs (12 atoms): from 2.5 min (196 k-points, light settings) to 24 min (196 k-points, spin-polarised, light settings) on 16 vCPUs, summing to 5.5 h.", "VASP, vdW-DF3-opt2 single point, 5 runs (24 atoms, spin-polarised): from 18 min to 3.6 h (both of those: 96 k-points, light settings) on 32 vCPUs, summing to 7.4 h.", "The learned potential PET-OMat, finite-difference Hessian to precondition DFT's relaxation, 8 runs: from 9 s (12 atoms) to 11 s (24 atoms) on 4 vCPUs (AMD EPYC), summing to 82 s.", "VASP, vdW-DF3-opt2 relaxation, 7 runs (12 atoms, spin-polarised): from 19 min (196 k-points, 4 steps) to 55 min (196 k-points, 5 steps) on 16 vCPUs, summing to 3.9 h.", "VASP, vdW-DF3-opt2 relaxation (24 atoms, 72 k-points, spin-polarised, 10 steps): 2.8 h on 32 vCPUs (AMD EPYC).", "VASP, vdW-DF3-opt2 single point with band energies (12 atoms, 405 k-points, bands at 88 k-points, spin-polarised): 28 min on 16 vCPUs (AMD EPYC).", "Together these used 483 vCPU-hours."]}}